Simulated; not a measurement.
{"formula": "LiCrGe2O6", "space_group": "P2_1/c", "property": "relaxed structure and ground state", "method": {"name": "revPBE+D3", "program": "dft", "in_general": "The crystal is relaxed with density functional theory in a plane-wave PAW code, using revPBE+D3, with spin. That is revPBE, a GGA functional, with the D3(BJ) correction for dispersion forces. DFT starts from a learned potential's guess (PET-MAD or PET-OMat) where that lies near the starting structure, and from the starting structure too where the guess goes far. A few collinear magnetic orders are tried wherever a moment survives, and the relaxation keeps the starting symmetry unless such an order lowers it. All this is at 0 K, for perfectly ordered crystals, without zero-point energy, spin–orbit coupling or a Hubbard U."}, "structure": {"cell": {"a": 9.623, "b": 8.723, "c": 5.342, "beta": 103.06}, "sites": [["Li", "4e", 0.242, 0.013, 0.4576], ["Cr", "4e", 0.2483, 0.6599, 0.455], ["Ge", "4e", 0.0548, 0.158, 0.8295], ["Ge", "4e", 0.4539, 0.1547, 0.2258], ["O", "4e", 0.1139, 0.1815, 0.1698], ["O", "4e", 0.133, 0.5057, 0.2371], ["O", "4e", 0.1362, 0.6662, 0.7369], ["O", "4e", 0.3561, 0.664, 0.1763], ["O", "4e", 0.3808, 0.2039, 0.495], ["O", "4e", 0.3875, 0.5298, 0.6657]], "relaxed_in": "revPBE+D3", "starting_structure": "a measured one from the Crystallography Open Database", "before_relaxation": {"space_group": "P2_1/c", "cell": {"a": 9.52, "b": 8.719, "c": 5.341, "beta": 103.15}, "sites": [["Li", "4e", 0.2429, 0.0141, 0.4639], ["Cr", "4e", 0.2487, 0.6599, 0.4614], ["Ge", "4e", 0.0542, 0.1584, 0.8246], ["Ge", "4e", 0.4532, 0.1556, 0.2266], ["O", "4e", 0.1129, 0.1891, 0.1577], ["O", "4e", 0.1308, 0.5072, 0.2447], ["O", "4e", 0.1359, 0.6679, 0.7409], ["O", "4e", 0.3573, 0.6675, 0.1841], ["O", "4e", 0.3824, 0.2094, 0.4903], ["O", "4e", 0.3858, 0.5259, 0.6688]]}}, "values": {"volume_Å3_per_atom": 10.92, "density_g_per_cm3": 4.56, "formation_energy_eV_per_atom": -1.767, "band_gap_eV": 1.96, "least_direct_gap_eV": 1.96, "magnetic_order": "antiferromagnetic", "net_spin_moment_μB_per_formula_unit": 0.0, "largest_atomic_spin_moment_μB": 2.31}, "measured": ["Measured at 295 K: a = 9.520 Å, b = 8.719 Å, c = 5.341 Å and β = 103.15° (Redhammer et al., Acta Crystallographica C, 2008; COD 2016855). The relaxed volume is 1.2% larger. In the measured cell, the relaxed fractional coordinates put every atom within 0.10 Å of its measured place."], "notes_on_the_results": {"notes": ["Relaxed LiCrGe₂O₆: space group P2_1/c, 40 atoms in the primitive cell, 10.92 Å³ per atom, 4.56 g/cm³", "Neighbours: Li has 6 O at 2.02 to 2.35 Å [LiO₆ octahedron, uneven bonds, angles 74 to 115°]. Cr has 6 O at 1.92 to 2.07 Å [CrO₆ octahedron, angles 81 to 100°]. Ge1 and Ge2 have 4 O at 1.73 to 1.80 Å [GeO₄ tetrahedron, angles 100 to 118°]. O1 and O5 have 2 Ge at 1.77 to 1.80 Å (121 to 124° apart) and 1 Li at 2.12 to 2.28 Å. O2 has 1 Ge at 1.74 Å, 1 Cr at 1.95 Å and 1 Li at 2.02 Å. O3 and O4 have 1 Ge at 1.79 Å, 2 Cr at 2.00 to 2.07 Å and 1 Li at 2.08 to 2.09 Å. O6 has 1 Ge at 1.73 Å, 1 Cr at 1.92 Å (Ge–O–Cr 147°) and 1 Li at 2.35 Å. The shortest Li–Ge distance is 2.89 Å, Li–Cr 3.04 Å, Cr–Cr 3.10 Å, Ge–Ge 3.12 Å and Cr–Ge 3.22 Å.", "Formation energy: −1.767 eV per atom, from bcc Li (space group Im-3m), antiferromagnetic bcc Cr (space group Im-3m), Ge (space group Fd-3m) and O₂ molecules.", "Magnetism: antiferromagnetic, with no net moment. Spins are opposed in all of the Cr–Cr pairs at 3.10 Å. The spins form alternating (1 0 −1) layers, 2.5 Å apart. The moments within atomic spheres, whose radii are about 0.4 of each atom's shortest bond and so grow with it, are Cr ±2.31 μB.", "This is the lowest state found from 14 collinear starts. On the structure relaxed from parallel spins, rougher runs with fewer k-points give the states these energies in meV per Cr, by the share of Cr–Cr pairs that are opposed: this order (all at 3.12 Å, all at 5.50 Å and all at 5.63 Å), −3.1; all at 3.12 Å, none at 5.50 Å and all at 5.63 Å, −2.9; half at 3.12 Å, none at 5.50 Å and all at 5.63 Å, −1.9; all at 3.12 Å, all at 5.50 Å and none at 5.63 Å, −1.8; parallel, 0. With each relaxed and with the full k-points, this state lies 4.9 meV per Cr below parallel spins. The list leaves out further states, from −1.7 up.", "Band gap (revPBE+D3): 1.96 eV, direct, at Γ. The valence bands are as high at the zone-boundary point k = (0.5, 0, −0.5), to within 0.01 eV. Here k is in the reciprocal axes of the conventional cell."]}, "run_times": {"this_calculation": ["revPBE+D3 single point, 7 runs (40 atoms): from 18 s (16 k-points, light settings) to 51 s (24 k-points, spin-polarised) on 4 vCPUs (Intel Xeon), summing to 4.0 min.", "revPBE+D3 single point, 12 runs (spin-polarised): from 9 s (40 atoms, 16 k-points, light settings) to 64 s (40 atoms, 90 k-points) on 16 vCPUs, summing to 4.4 min.", "revPBE+D3 relaxation, 3 runs (40 atoms, 24 k-points, spin-polarised): from 25 s (6 steps) to 90 s (5 steps) on 16 vCPUs, summing to 2.4 min.", "revPBE+D3 single point with band energies, 2 runs (40 atoms, 90 k-points, spin-polarised): 90 s (bands at 32 k-points) and 1.9 min (bands at 67 k-points) on 16 vCPUs (Intel Xeon).", "s-dftd3, D3 dispersion energies at several volumes (40 atoms): 1 s on 4 vCPUs (AMD EPYC).", "Together these used 3.0 vCPU-hours."]}}